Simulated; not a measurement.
{"formula": "Mg5Rh2Zn5", "space_group": "C2/m", "property": "Bader charges", "method": {"name": "r²SCAN, with Bader's analysis of the density", "program": "our DFT code", "known_error": "In our tests on over 100 crystals, our DFT code's and VASP's mean charges of an element differed by 0.01 e in the median, and by about 0.3 e at most, in perchlorates, where our DFT code's match a calculation with all the electrons."}, "notes": ["Sites are numbered by element in the order of the structure's list, and are given only where an element's atoms differ by 0.05 e or more.", "A Bader charge is not an oxidation state: in a salt it's usually smaller, and in an alloy it also counts how the atoms share the space.", "Our own script averages the atoms' charges, and gives any maximum of the density on a bond between two like atoms of a non-metal or metalloid to those atoms.", "Electrons between the atoms, as in an electride, count as an atom's unless the density has a maximum there."], "values": {"mean_charges_e": {"Mg": 1.54, "Rh": -1.73, "Zn": -0.85}, "charges_of_unlike_sites_e": {"Mg1": 1.5, "Mg2": 1.53, "Mg3": 1.56, "Zn1": -1.02, "Zn2": -0.24, "Zn3": -1.36}, "mean_basin_volumes_Å3": {"Mg": 6.5, "Rh": 26.2, "Zn": 23.0}}, "structure": {"cell": {"a": 7.59, "b": 4.434, "c": 12.208, "beta": 103.31}, "sites": [["Mg", "2a", 0, 0, 0], ["Mg", "4i", 0.1918, 0, 0.5952], ["Mg", "4i", 0.2696, 0, 0.8311], ["Rh", "4i", 0.4403, 0, 0.2892], ["Zn", "2d", 0, 0.5, 0.5], ["Zn", "4i", 0.1063, 0, 0.2934], ["Zn", "4i", 0.3608, 0, 0.0694]], "relaxed_in": "r²SCAN", "starting_structure": "a calculated one from the Alexandria database"}, "ground_state": {"method": "r²SCAN", "program": "our DFT code", "energy_above_hull_meV_per_atom": 111, "magnetic_order": "none"}, "run_times": {"this_property": ["Our DFT code, r²SCAN single point with Bader charges (12 atoms, 484 k-points): 14 s on 16 vCPUs (AMD EPYC)."]}}